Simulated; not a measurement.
{"formula": "Au4GaBi5", "space_group": "C2/m", "property": "orbital make-up of the electronic states", "method": {"name": "r²SCAN+rVV10, with Löwdin's projections of the states", "program": "our DFT code", "known_error": "In our tests on 61 crystals, our DFT code and VASP agreed within 0.05 eV on a centre and 1 point on a share nine times in ten, but another choice of orbitals often changes a share by 10 to 60% of itself, and typically moves a centre by 0.1 eV, or by 0.3 for an early metal's d and 0.7 for a metal's p."}, "notes": ["Our DFT code projects the states on free atoms' orbitals, made orthogonal by Löwdin's method, and our own script averages over energy, so counts and shares are approximate.", "A shell's centre is the mean energy of the middle 80% of its filled states, over all its element's atoms, and its marks are the means around their 10% and 90% points. Its count includes its share of the bonds, so a formally empty shell has one too.", "Energies are from the Fermi level, and states are counted down to −12 eV, or −17 for Ga 4s, Ga 4p, Bi 6s and Bi 6p. A shell may have gaps between its marks, so its centre is a mean and needn't be a level. Weight in a distant band can pull a mark far out, and the centre too.", "Densities of states are of both spins, and are converged to about 5%, except beside narrow peaks and in dips. Those at the Fermi level are averaged over about 0.1 eV, so beside a steep edge they take in its tail.", "The rest of the states lies in shells that aren't named, such as most elements' outer s, or in no orbital, as between the atoms. Most metals' empty p shells aren't projected on, so their neighbours' counts and shares take in part of that weight.", "These states are calculated without spin–orbit coupling, which would split Au 5d and Bi 6p."], "structure": {"cell": {"a": 16.552, "b": 4.23, "c": 7.241, "beta": 88.25}, "sites": [["Au", "4i", 0.1545, 0, 0.8849], ["Au", "4i", 0.4844, 0, 0.2093], ["Ga", "2a", 0, 0, 0], ["Bi", "2c", 0, 0, 0.5], ["Bi", "4i", 0.3274, 0, 0.3901], ["Bi", "4i", 0.3368, 0, 0.8473]], "relaxed_in": "r²SCAN+rVV10", "starting_structure": "a calculated one from the Alexandria database"}, "values": {"filled_shells": {"Au 5d": {"electrons_per_atom": 9.6, "centre_eV": -5.0, "lower_mark_eV": -6.0, "upper_mark_eV": -3.6}, "Ga 4s": {"electrons_per_atom": 1.5, "centre_eV": -6.44, "lower_mark_eV": -8.9, "upper_mark_eV": -1.1}, "Ga 4p": {"electrons_per_atom": 2.2, "centre_eV": -4.28, "lower_mark_eV": null, "upper_mark_eV": -0.7}, "Bi 6s": {"electrons_per_atom": 1.9, "centre_eV": -10.98, "lower_mark_eV": -12.4, "upper_mark_eV": -5.0}, "Bi 6p": {"electrons_per_atom": 3.1, "centre_eV": -3.0, "lower_mark_eV": -6.5, "upper_mark_eV": -0.6}}, "states_at_the_fermi_level_per_eV_per_atom": 0.4, "mean_states_per_eV_per_atom_in_ranges_from_the_fermi_level": {"−1.5 to 0 eV": 0.45, "−0.3 to 0 eV": 0.38, "0 to 0.3 eV": 0.45, "0 to 1.5 eV": 0.46}, "shares_at_the_fermi_level_percent": {"Bi 6p": 67, "Au 5d": 8, "Ga 4p": 8, "Bi 6s": 3, "Ga 4s": 3, "the rest": 11}, "states_at_the_fermi_level_per_eV_per_atom_of_its_element": {"Au 5d": 0.083, "Ga 4s": 0.1, "Ga 4p": 0.31, "Bi 6s": 0.022, "Bi 6p": 0.54}}, "ground_state": {"method": "r²SCAN+rVV10", "program": "our DFT code", "energy_above_hull_meV_per_atom": 89, "magnetic_order": "none"}, "notes_on_the_results": {"notes": ["Part of Ga 4p lies far down, among the s bands, which pull its lower mark down to −8.8 eV, so that isn't given as a value.", "Within 1.5 eV of the Fermi level the density of states, per eV and atom and averaged over about 0.1 eV, is highest (0.54) at the upper end of that range. Within 1.5 eV of the Fermi level it is lowest (0.38) at −0.10 eV."]}, "run_times": {"this_property": ["Our DFT code, r²SCAN+rVV10 single point with density of states (10 atoms, 405 k-points, 2,304-point k-mesh for the density of states): 2.1 min on 16 vCPUs (Intel Xeon)."]}}